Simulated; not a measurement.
{"what": "The passage of one O₂ molecule from the gas through graphene with a six-atom hole (one ring).", "series": ["Gases through graphene with a six-atom hole (one ring) (the gas changes)", "O₂ through openings in graphene (the opening changes)", "O₂ through sheets with a six-atom hole (one ring) (the sheet changes)"], "method": "Plane-wave PAW DFT in VASP 6.6.1, with Gaussian smearing of 0.05 eV, and a correction of the energy for the cell's dipole. Structures, and every value that names no other method, are from r²SCAN+rVV10 on a shifted 2×2 k-mesh, at its own lattice constant. Structures, paths and vibrations are on quicker settings (450 eV, coarser grids and softer datasets), and the values under energies are single points at 500 eV. At each minimum and top the next lower total moment was tried too. So was the next higher, if the free guest and the empty sheet have that much, if moments were opposed, or if the gap for turning a spin was under 1.2 eV. Where a low-lying state had two or more unpaired electrons on separate atoms, one start with those opposed was tried as well. The values of HSE06+D3(BJ), rev-vdW-DF2, RPBE+D3(0) are single points at those structures, from r²SCAN+rVV10's lowest spin state and any of another total within 0.4 eV, and not their own minima or saddles. D3 is added by the library dftd3, with no three-body term. Each value under energies includes the change that r²SCAN+rVV10 gave on a shifted 4×4 k-mesh. The periodic cell is neutral, with one guest, and the sheet free-standing, with no substrate or field. Spin is collinear, with no spin–orbit coupling. Energies are static, with no zero-point or thermal terms, except where they say so.", "search": "The learned potential PET-MAD-S 1.6 proposed the structures. It relaxed the gas from 36 random places and turns within the sheet, each at a fixed height and within 3.0 Å of the defect's middle, and from ten above it. From 0 of the lowest of those in which the gas and the sheet stayed whole, it pulled the gas out to both sides, which gave no whole way through. For its well, r²SCAN+rVV10 also relaxed the gas from just over that middle, in two turns. Minima were relaxed in r²SCAN+rVV10 with every atom free and the cell fixed. No way was tried on which the gas comes out in pieces or changes atoms with the sheet, and reactions weren't searched for, so a lower route or minimum may exist.", "lab_check": "This kind missed four of its five marks against measurements, in r²SCAN+rVV10, one of them only for want of two rates. The barriers out of bilayer silica's cage for Ar, Kr and Xe are 1% under, 11% over and 22% over those that we infer from release temperatures on Ru (Zhong et al., Adv. Funct. Mater. 29, 1806583), so their rise from Ar to Xe is 57% too steep. Ten wells on graphene are 19% deeper in all than values scaled from graphite's, and neon's twice as deep. Three wells' heights are within 4%. Of twelve measured limits on rates through perfect sheets, ten are met, and for two we have no rate. We found no measured barrier for a known vacancy, boundary or hole, so those are unchecked.", "known_errors": "The search can miss a lower path or minimum. Eight random cases were searched again, harder and from another seed: seven gave the same within 2 meV, and one a top 16% higher. In cells 1.8 times as large, three cases on graphene and h-BN had tops and wells within 7%. The other functionals are at the main one's lattice constant, so part of their spread is strain. In graphene and h-BN, RPBE gains about 0.8 eV for each Å by which the sheet's bonds lengthen in all, which can be most of a low barrier, and rev-vdW-DF2 a third of that. On the chalcogenides that turns the relaxations' noise into up to 0.01 eV, or all of helium's well. ", "definitions": "Energies count from the free, relaxed gas and the empty sheet, unless they say otherwise. The path runs from above the sheet to below it. A height is that of the gas's centre of mass over the sheet's middle plane, as that lies about the opening. A well is a minimum in which the gas is whole, and none of its atoms lies within 1.2 times their covalent radii's sum of one of the sheet's. A minimum that fails that test counts as bonded, but for a noble gas's. The energy that is simply called the well's is that of the lowest before the path's first hump, or where the faces are alike, of any deeper one after its last, whose mirror image would come first. One within the opening is any between the first and last humps, and can lie outside the sheet. The contacts are the shortest, and the tightest for the atoms' covalent radii, and needn't be whole shells. An element's widening is the mean move, away from the gas and within the sheet's plane, of its atom that is nearest to the gas and any up to 0.3 Å further. A tilt is the angle of the molecule's axis from the upward normal.", "doubts": ["Some of these results are doubtful; see the notes after them."], "empty_sheet": {"cell": "C66", "lattice_constant_A": 2.456, "faces_are_alike": true, "widest_straight_channel_radius_to_the_nuclei_A": 2.92, "buckling_A": 0.0, "cell_moment_muB": 0, "largest_opposed_moments_in_the_atoms'_spheres_muB": {"r²SCAN+rVV10": [0.58, -0.58], "HSE06+D3(BJ)": [0.58, -0.58], "rev-vdW-DF2": [0.51, -0.51], "RPBE+D3(0)": [0.52, -0.52]}, "about": "It was relaxed from the lowest form that an earlier search, in our DFT code, had found from starts near the plain cut. One whose atoms have hopped to other sites could be lower.", "largest_move_as_the_opening_relaxed_A": 0.09}, "free_gas": {"bonds_A": ["O–O 1.223"], "moment_muB": {"r²SCAN+rVV10": 2.0, "HSE06+D3(BJ)": 2.0, "rev-vdW-DF2": 2.0, "RPBE+D3(0)": 2.0}}, "outcome": "There is no barrier to give, as the learned potential found no way on which the gas came through whole and left the sheet's atoms in their places. DFT didn't test that. The search met a minimum in which the gas has broken, 8.92 eV under the free gas in r²SCAN+rVV10, which includes any change in the sheet's own form. The barrier to that wasn't calculated.", "energies": {"well_over_the_free_gas_eV": {"r²SCAN+rVV10": -0.166, "HSE06+D3(BJ)": -0.095, "rev-vdW-DF2": -0.165, "RPBE+D3(0)": -0.121}, "bonded_minimum_over_the_free_gas_eV": {"r²SCAN+rVV10": -8.92, "HSE06+D3(BJ)": -9.3, "rev-vdW-DF2": -9.82, "RPBE+D3(0)": -9.26}}, "agreement": {"well_over_the_free_gas": "The 4 functionals span 0.071 eV (43% of r²SCAN+rVV10's value), and agree on the sign."}, "well": {"height_A": 1.79, "from_the_axis_A": 0.37, "tilt_degrees": 74, "own_bonds_A": ["O–O 1.226"], "closest_contacts_A": ["O to C 2.77", "O to C 3.16"], "bader_charge_e": -0.05, "largest_move_of_a_sheet_atom_A": 0.02, "cell_moment_muB": {"r²SCAN+rVV10": 2.0, "HSE06+D3(BJ)": 2.0, "rev-vdW-DF2": 2.0, "RPBE+D3(0)": 2.0}, "largest_opposed_moments_in_the_atoms'_spheres_muB": {"r²SCAN+rVV10": [0.85, -0.58], "HSE06+D3(BJ)": [0.86, -0.58], "rev-vdW-DF2": [0.82, -0.51], "RPBE+D3(0)": [0.82, -0.52]}}, "bonded_minimum": {"height_A": 0.0, "from_the_axis_A": 0.82, "tilt_degrees": 90, "own_bonds_A": ["O–O 2.989"], "closest_contacts_A": ["O to C 1.44", "O to C 1.44", "O to C 1.45", "O to C 1.45"], "bader_charge_e": -1.96, "largest_move_of_a_sheet_atom_A": 0.32, "cell_moment_muB": 0, "largest_opposed_moments_in_the_atoms'_spheres_muB": {"r²SCAN+rVV10": [0.56, -0.56], "HSE06+D3(BJ)": [0.56, -0.56], "rev-vdW-DF2": [0.49, -0.49], "RPBE+D3(0)": [0.5, -0.5]}}, "structures": {"about": "Cartesian positions in Å, from r²SCAN+rVV10, of the guest and then of 24 of the sheet's atoms about its way.", "cell": [[14.737, 0.0, 0.0], [-7.368, 12.762, 0.0], [0.0, 0.0, 14.0]], "empty": ["C -1.22 3.55 0.00", "C 0.00 2.92 0.00", "C 2.46 -2.83 0.00", "C 2.53 -1.46 0.00", "C 2.53 1.46 0.00", "C 3.68 0.71 0.00", "C 1.22 3.55 0.00", "C 2.46 2.83 0.00", "C 3.68 -0.71 0.00", "C -3.69 -3.55 0.00", "C -4.92 -1.42 0.00", "C -4.92 1.42 0.00", "C -3.68 0.71 0.00", "C -1.23 -4.97 0.00", "C -2.46 -2.83 0.00", "C -1.22 -3.55 0.00", "C -3.68 -0.71 0.00", "C -2.53 -1.46 0.00", "C -2.53 1.46 0.00", "C -3.69 3.55 0.00", "C -2.46 2.83 0.00", "C 1.23 -4.97 0.00", "C 0.00 -2.92 0.00", "C 1.22 -3.55 0.00"], "well": ["O -0.19 -0.11 1.62", "O 0.84 0.47 1.95", "C -1.22 3.55 0.00", "C 0.00 2.93 0.00", "C 2.46 -2.83 0.00", "C 2.53 -1.46 -0.01", "C 2.53 1.46 -0.01", "C 3.68 0.71 0.00", "C 1.22 3.55 0.00", "C 2.46 2.83 0.00", "C 3.68 -0.71 0.00", "C -3.69 -3.55 -0.01", "C -4.92 -1.42 -0.01", "C -4.92 1.42 0.00", "C -3.68 0.71 -0.01", "C -1.23 -4.97 0.00", "C -2.46 -2.83 -0.01", "C -1.22 -3.55 -0.01", "C -3.69 -0.71 -0.01", "C -2.53 -1.46 -0.02", "C -2.53 1.46 -0.01", "C -3.69 3.55 0.00", "C -2.46 2.83 0.00", "C 1.23 -4.97 0.00", "C 0.00 -2.92 -0.01", "C 1.22 -3.55 0.00"], "bonded_minimum": ["O -0.82 -1.49 0.00", "O -0.82 1.49 0.00", "C -1.31 3.69 0.00", "C -0.25 2.82 0.00", "C 2.37 -2.74 0.00", "C 2.56 -1.38 0.00", "C 2.56 1.38 0.00", "C 3.76 0.70 0.00", "C 1.08 3.40 0.00", "C 2.38 2.74 0.00", "C 3.75 -0.70 0.00", "C -3.73 -3.65 0.00", "C -4.73 -1.42 0.00", "C -4.73 1.42 0.00", "C -3.40 0.73 0.00", "C -1.29 -5.07 0.00", "C -2.51 -2.99 0.00", "C -1.32 -3.69 0.00", "C -3.40 -0.73 0.00", "C -2.26 -1.63 0.00", "C -2.26 1.63 0.00", "C -3.73 3.65 0.00", "C -2.51 2.99 0.00", "C 1.13 -4.86 0.00", "C -0.25 -2.82 0.00", "C 1.08 -3.40 0.00"]}, "notes_on_the_results": {"doubts": ["1 of the proposed minima didn't relax in DFT, and could be lower."]}, "run_times": ["r²SCAN+rVV10 relaxations of the perfect sheet's unit in VASP, at eight lattice constants (2 atoms): 292 s on 8 vCPUs (AMD EPYC).", "r²SCAN+rVV10 relaxation in VASP, with any trials of other spin states, 6 runs (66 to 68 atoms): 2,184 to 24,197 s each on 16 vCPUs (AMD EPYC, Intel Xeon).", "r²SCAN+rVV10 relaxation in VASP, with any trials of other spin states (2 atoms): 500 s on 8 vCPUs (AMD EPYC).", "a search for resting places and paths, by the learned potential PET-MAD-S 1.6 (68 atoms): 346 s on 8 vCPUs (AMD EPYC).", "single points in VASP, with any trials of other spin states, by r²SCAN+rVV10, rev-vdW-DF2, RPBE+D3(0), 3 runs (66 to 68 atoms): 6,444 to 23,652 s each on 16 vCPUs (AMD EPYC, Intel Xeon).", "single points in VASP, with any trials of other spin states, by r²SCAN+rVV10, HSE06+D3(BJ), 3 runs (66 to 68 atoms): 2,584 to 5,955 s each on 32 vCPUs (AMD EPYC).", "the guest's vibrations by finite differences, in r²SCAN+rVV10, in VASP (2 atoms): 1,235 s on 8 vCPUs (AMD EPYC).", "single points in VASP, with any trials of other spin states, by r²SCAN+rVV10, rev-vdW-DF2, RPBE+D3(0) (2 atoms): 596 s on 8 vCPUs (AMD EPYC).", "single points in VASP, with any trials of other spin states, by r²SCAN+rVV10, HSE06+D3(BJ) (2 atoms): 380 s on 8 vCPUs (AMD EPYC).", "single points in VASP, with any trials of other spin states, by r²SCAN+rVV10 (2 atoms): 155 s on 8 vCPUs (AMD EPYC)."]}